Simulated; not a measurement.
{"formula": "ZnInAlO4", "space_group": "Cmcm", "property": "point defect", "of": {"defect": "O vacancy", "site": ["O", "8g", 0.2355, 0.5143, 0.25]}, "method": {"name": "r²SCAN supercell at one k-point, searched from several starting structures in PBEsol, corrected for its size, and set against HSE06's band edges", "program": "VASP 6.6.1, with our DFT code for the band edges and the permittivity, and pydefect 0.10.1 for the correction", "known_error": "Seven anion vacancies' levels were 0.6 eV from measured ones on average; formation energies were 0.5 eV off for Schottky and Frenkel pairs, nearly all in halides, and a like calculation of neutral oxygen vacancies was 0.8 eV off."}, "notes": ["The remaining notes are on the crystal's structure and ground state.", "The gap of an oxide of Zn, Cd, In or tetravalent Sn in r²SCAN is often half the real one."], "caution": "Some of these results are doubtful; see the notes after them.", "structure": {"cell": {"a": 5.771, "b": 8.797, "c": 6.348}, "sites": [["Zn", "4c", 0, 0.3353, 0.25], ["In", "4a", 0, 0, 0], ["Al", "4c", 0, 0.6494, 0.25], ["O", "8f", 0, 0.2409, 0.5213], ["O", "8g", 0.2355, 0.5143, 0.25]], "relaxed_in": "r²SCAN", "starting_structure": "a calculated one from the Alexandria database"}, "values": {"host_band_gap_eV": 3.33, "stable_charges": [2, 0], "further_charges_may_be_stable": true, "transition_levels": [{"charges": "+2/0", "above_valence_band_eV": 2.29, "below_conduction_band_eV": 1.04}], "formation_energy_with_fermi_level_at_valence_band_top_eV": {"+2": -2.05, "+1": 0.3, "0": 2.54}, "formation_energy_with_fermi_level_in_mid_gap_eV": 1.29, "growth_for_these_energies": {"favours_the_defect": "most", "chemical_potentials_from_elements_at_0_K_eV": {"O": -3.07}, "in_equilibrium_with": ["the phases into which the crystal would decompose, in its place", "solid In₂O₃ from the Materials Project", "solid InO from Alexandria"]}, "opposite_growth": {"chemical_potentials_from_elements_at_0_K_eV": {"O": -1.1}, "in_equilibrium_with": ["the phases into which the crystal would decompose, in its place", "O₂ gas at 1000 K and 1 bar"], "adds_to_formation_energy_eV": 1.97}, "capture_of_a_carrier": {"charge_before": 0, "captures": "hole", "zero_phonon_line_eV": 2.24, "relaxation_energy_eV": 1.22, "mean_phonon_energy_meV": 41, "huang_rhys_factor": 29.8, "classical_barrier_to_nonradiative_capture_eV": 0.22, "emission_peak_if_radiative_eV": 1.03, "emission_width_at_300_K_eV": 0.65}}, "ground_state": {"method": "r²SCAN", "program": "our DFT code", "energy_above_hull_meV_per_atom": 92, "magnetic_order": "none"}, "notes_on_the_results": {"notes": ["Charges from +2 to 0 were calculated, in a supercell of 84 atoms whose images lie 9.7 Å apart. There, at one mean-value k-point, away from Γ, VASP relaxed eight defect structures with PBEsol, and then, with r²SCAN, the best at each charge that the defect held. A relaxation stops, often at its first step in the second functional, once it is predicted to gain under 4 meV more in the first or 8 meV in the second, and that gain is counted. One that runs out of steps may have up to 50 meV left. The size correction (after Kumagai and Oba) uses a static permittivity of 8.0 to 18.5 by axis. Of two sites it is on the one that is lowest at a charge of +2, by 0.43 eV in PBEsol. Its other charges were started only there, and on another site its levels may differ.", "Aligned by the mean electrostatic potential, HSE06's valence-band top lies 0.87 eV below r²SCAN's, and its conduction-band bottom 0.22 eV above r²SCAN's, whose gap is 2.24 eV with the supercell's settings. Unless it is said below, a deep level stays put while those edges move, so its depth changes by that edge's shift.", "The level (+2/0) takes more than one electron at once, but there the charge +1 lies 0.05 eV higher, so near that a negative U isn't shown.", "At a charge of +2, one Al atom nearby moves 1.4 Å away from the site, and then has 3 O at 1.79 to 1.87 Å. At a charge of 0, one Al atom nearby moves 1.4 Å away from the site, and then has 5 O at 1.81 to 2.16 Å.", "These energies put the crystal 92 meV per atom above its competing phases of other formulas, so it is taken as level with them, which narrows the chemical potentials' range or fixes them.", "At a charge of 0 the defect can capture a hole from the valence-band top, which frees 2.24 eV. The atoms then move, by 5.8 amu^½ Å in mass-weighted distance, and give 1.22 eV to phonons, so the emission peaks at 1.03 eV. Of that relaxation, 0.35 eV is the correction for the cell's size, mostly for the ions' polarisation beyond it. The motion and its forces are only those within the cell. By the forces that set off that motion, the phonons' mean energy is 41 meV, and so the Huang–Rhys factor is 30. That makes the band 0.52 eV wide at half its height in the cold, and 0.65 eV at 300 K. The two states' parabolas cross 0.22 eV up, which is the classical barrier to capture without light. Any error in HSE06's gap passes into these energies. This capture is at the level (+1/0), 2.24 eV above the valence-band top and 1.09 eV below the conduction-band bottom. That isn't among the levels above, since the state at a charge of +1 misses being stable by 0.05 eV where it comes nearest. In that state, with one unpaired electron and 50% of the atoms' spin on two In and one O, one Al atom nearby moves 1.4 Å away from the site, and then has 5 O at 1.80 to 2.19 Å. Stiff modes rule the phonons' mean energy, so the Huang–Rhys factor is a lower bound. The hole is taken from its band's edge, though by this method it first traps itself in this crystal, by 0.55 eV, which would lower the zero-phonon line by as much. In our tests in GaN, this method's emission peaks were 0.15 to 0.9 eV too low.", "No run was made at a negative charge, since the search stops where PBEsol shows no level of the defect's own for more electrons, so such a state isn't ruled out.", "O₂ is taken as no richer than at 1000 K and 1 bar, and all else is at 0 K. With the Fermi level less than 1.02 eV above the valence-band top its energy is below zero, so it would form until it had pushed the Fermi level back. No growth is in equilibrium with so unstable a crystal. Its own atoms' chemical potentials are on average 0.09 eV higher than those that are used, and one element's may be many times that, which would shift the formation energies, but not the levels.", "Only the nearest neighbours are listed, so longer bonds may be left out. HSE06 often makes so wide a gap too narrow, by a few tenths of an eV or, in the widest, by over 2 eV, so levels may lie further from one edge or both than is given, and one just inside the true gap may be missed. The edges' error also passes into the formation energies of charged states, and of those with a shallow or localised carrier."]}, "run_times": {"this_property": ["Our DFT code, r²SCAN single point (14 atoms, 60 k-points): 17 s on 4 vCPUs (Intel Xeon).", "Our DFT code, HSE06 single point (14 atoms, 64 k-points): 25 s on 16 vCPUs (AMD EPYC).", "Our DFT code, r²SCAN single point with band energies (14 atoms, 180 k-points, bands at 4 k-points): 10 s on 4 vCPUs (Intel Xeon 6975P-C).", "Our DFT code, r²SCAN DFPT Γ-point phonons, permittivity and Born charges with their ground state (14 atoms, 90 k-points, further k-points of its own for the field's response): 3.3 min on 4 vCPUs (Intel Xeon Platinum 8375C).", "pydefect, finite-size charge corrections, 9 runs: 2 to 3 s each on 4 vCPUs, summing to 20 s.", "Its runs, timed or not, include those on the perfect crystal, and any on an element, but not those behind its hull of competing phases."]}}